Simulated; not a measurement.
{"formula": "Ti6NiCu", "space_group": "I4/mmm", "property": "magnetocrystalline anisotropy and orbital moments", "method": {"name": "r²SCAN with spin–orbit coupling, in the projected form, by second variation, summed by tetrahedra, without the spins' canting", "program": "dft", "known_error": "On 20 ferromagnetic metals in our tests, given their measured structures and orders, it had the measured easy direction for 16 and the anisotropy constant within a factor of two for 10, but another order can reverse its sign. r²SCAN has no unique form for spins that can tilt. On 60 random magnets with small cells, in the DFT code but with smearing, older PAW data and coarser k-meshes, the spin–orbit part in its multicollinear form, which we trust less, differed from the projected form's by a median of 21%, and had the other sign for 6."}, "notes": ["In the calculated order, spins are opposed in half of the Ni–Ni pairs at 4.15 Å and in all at 5.86 Å. The real crystal's pattern can be another.", "The anisotropy is for 0 K, and includes the dipolar energy. We haven't tested the orbital moments against measurements.", "An element's sites are numbered as they come in the structure."], "caution": "Some of these results are doubtful; see the notes after them.", "structure": {"cell": {"a": 4.145, "c": 14.383}, "sites": [["Ti", "4e", 0, 0, 0.2498], ["Ti", "8g", 0, 0.5, 0.1136], ["Ni", "2a", 0, 0, 0], ["Cu", "2b", 0, 0, 0.5]], "relaxed_in": "r²SCAN", "starting_structure": "a calculated one from the Alexandria database"}, "values": {"anisotropy_constant_MJ_per_m3": 0.0065, "anisotropy_energy_meV_per_magnetic_atom": 0.005, "easy_axis": "a", "hard_axis": "[0 0.85 1]", "direction_is_clear_of_the_k_point_error": true, "orbital_moments_μB": {"spins along a": {"Ni": 0.033}, "spins along [0 1 −0.07]": {"Ni": 0.031}}}, "ground_state": {"method": "r²SCAN", "program": "dft", "energy_above_hull_meV_per_atom": 45, "magnetic_order": "antiferromagnetic", "kind_of_order_is_decided_in_this_method": false}, "notes_on_the_results": {"notes": ["Spin–orbit coupling is added to the collinear state by second variation. In r²SCAN the spin moments within atomic spheres are Ti2 ±0.23 and ±0.07; Ni ±0.47 μB.", "The easiest direction is a. Spins along [0 1 −0.07] cost 0.0050 meV per magnetic atom more, and along [0 0.85 1], the hardest, 0.0122. The barrier between the first two is K = 0.0065 MJ/m³, to within about 0.0003 from the k-points and how they are summed. The order has less symmetry than the crystal, and this is for the domain whose spins are reversed by the shortest step along b and kept by that along a.", "In meV per magnetic atom, the energy along [0 1 −0.07] less that along a is made of −0.0009 from spin–orbit coupling in second variation with smearing, +0.0004 from removing the smearing and +0.0055 from the dipolar fields between the atoms (without a sample's shape). Half the change in each element's spin–orbit energy is Ti +0.0007, Ni −0.0021, Cu +0.0007. That splits what two elements cause together equally between them, and would add up to the first part if second order were exact.", "Orbital moments are means over a site's atoms, projected on orthogonalised (Löwdin) atomic orbitals, in second variation, and positive where parallel to the atom's spin.", "The elements' parts nearly cancel, so second variation may be far off a self-consistent result.", "The dipolar part is summed over the spin density of the run without spin–orbit coupling. It leaves out each atom's field on itself, taking an atom to be all the points that lie nearest to it. With touching spheres as the atoms, it would be +0.0057 meV per magnetic atom, in place of +0.0055.", "In its projected form, r²SCAN sees the spin density only along the direction that is being tested, so a tilt of the spins away from that direction has no exchange field. Symmetry lets the spins cant when they lie along some of these directions. The projected form leaves out the energy of that canting, which can exceed the whole anisotropy, and reverse its sign.", "The finest k-mesh has 1,800 points. The directions' energies are summed on it by tetrahedra, which have no smearing but converge more slowly with the k-mesh. The density, the spin and orbital moments and the elements' shares have a Gaussian smearing of 0.1 eV. The PAW data and the cutoff, of 528 eV, are the defaults of the DFT code.", "The remaining notes are on the crystal's structure and ground state.", "The magnetic order is undecided, since the lowest states are too close to rank with confidence. DFT often gives a metal weak moments that the real one lacks, so this one's may not be real."]}, "run_times": {"this_property": ["r²SCAN single point (16 atoms, 225 k-points, spin-polarised): 1.8 min on 8 vCPUs (Intel Xeon).", "NumPy and SciPy, dipolar sum over the spin density: 10 s on 8 vCPUs (Intel Xeon).", "r²SCAN single point with force-theorem magnetic anisotropy, continued from the converged state (16 atoms, 225 k-points, 1,800-point k-mesh for the non-self-consistent bands, spin-polarised): 16 min on 8 vCPUs (Intel Xeon).", "Together these used 2.3 vCPU-hours."]}}